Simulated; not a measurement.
{"formula": "CoN2F2", "space_group": "P-3m1", "property": "phonon spectrum", "method": {"name": "harmonic phonons by finite displacements in r²SCAN+rVV10", "program": "The DFT code for the forces and phonopy 4.13 for the interpolation, with our own scripts for the force constants and sums", "known_error": "In our tests of r²SCAN on magnetic insulators, mostly with a U, the highest optical frequency at Γ, without any longitudinal shift, was typically 1% from the measured one and at worst 35% (17 crystals), and the entropy, which lacks the spins' part, up to 22% too low (4)."}, "notes": ["The force constants are from frozen waves at 10 distinct wavevectors, on a superlattice that is at least 11 Å across.", "In its magnetic state the force constants repeat in a cell 2 times the primitive one, in which modes are counted.", "The LO–TO splitting is from Born charges and ε∞ found by perturbation theory with PBEsol+U, on the crystal as relaxed in PBEsol+U, with a U of 3.32 eV on Co, so the longitudinal modes and the highest frequency are less sure than the rest.", "The modes are counted in a larger cell than the crystal's primitive one, and each wave holds several of the crystal's own. So Γ, the zone's boundary and a wave that doubles the cell are here the larger cell's, and no frequency counts as the crystal's value at one of those.", "The sums over the modes are given whether or not the crystal survives to each temperature, and leave out anharmonicity, thermal expansion and the spins' part.", "An instability between the calculated wavevectors could be missed, as could a weak one to a uniform strain.", "The Debye temperature is that of a Debye spectrum with the same mean frequency, and can lie far from the usual one, which rests on the sound waves.", "Wavevectors q are in the reciprocal axes of the conventional cell.", "The remaining notes are on the crystal's structure and ground state.", "Without a U, the gap in r²SCAN+rVV10 of a compound with moments on an open d shell can be several times too narrow.", "r²SCAN+rVV10 can choose the wrong magnetic order, or give one to a crystal that really has none."], "caution": "Some of these results are doubtful; see the notes after them.", "structure": {"cell": {"a": 3.197, "c": 7.674}, "sites": [["Co", "1a", 0, 0, 0], ["N", "2c", 0, 0, 0.4288], ["F", "2d", "1/3", "2/3", 0.1176]], "relaxed_in": "r²SCAN+rVV10", "starting_structure": "a calculated one from the Alexandria database"}, "values": {"has_imaginary_modes": null, "highest_frequency_cm-1": 2413, "dispersion_in_the_larger_cell_cm-1": {"(ζ, 0, 0)": {"ζ = 0": [0, 0, 0, 50, 68, 69, 90, 99, 101, 102, 103, 110, 129, 171, 181, 228, 234, 268, 298, 300, 332, 342, 346, 366, 378, 387, 417, 454, 2409, 2413], "ζ = 1/4*": [40, 44, 71, 82, 91, 97, 113, 113, 122, 125, 131, 135, 162, 165, 195, 212, 255, 272, 288, 293, 301, 326, 360, 365, 375, 380, 427, 449, 2409, 2411], "ζ = 1/2": [50, 50, 99, 99, 102, 102, 110, 110, 128, 128, 170, 170, 180, 180, 226, 226, 234, 234, 269, 269, 333, 333, 377, 377, 387, 387, 418, 418, 2409, 2409]}, "(ζ, ζ, 0)": {"ζ = 0": [0, 0, 0, 50, 68, 68, 90, 99, 101, 102, 103, 110, 129, 171, 181, 228, 234, 268, 298, 300, 332, 344, 346, 366, 378, 387, 417, 452, 2409, 2413], "ζ = 1/3*": [37, 45, 69, 99, 104, 107, 119, 120, 121, 134, 143, 156, 157, 173, 223, 223, 266, 268, 283, 288, 295, 300, 365, 372, 379, 379, 422, 445, 2408, 2410], "ζ = 1/2": [50, 50, 99, 99, 102, 102, 110, 110, 128, 128, 170, 170, 180, 180, 226, 226, 234, 234, 269, 269, 333, 333, 377, 377, 387, 387, 418, 418, 2409, 2409]}, "(0, 0, ζ)": {"ζ = 0": [0, 0, 0, 50, 68, 68, 91, 99, 101, 102, 103, 110, 129, 171, 181, 228, 234, 268, 298, 300, 332, 341, 344, 366, 378, 385, 387, 417, 2409, 2413], "ζ = 1/4*": [1, 2, 28, 55, 64, 64, 86, 93, 103, 104, 105, 110, 132, 171, 181, 228, 234, 266, 298, 300, 332, 341, 344, 367, 378, 387, 390, 417, 2409, 2413], "ζ = 1/2": [2, 3, 43, 60, 60, 64, 79, 85, 104, 106, 107, 110, 135, 172, 181, 227, 235, 265, 298, 300, 332, 341, 344, 367, 378, 388, 394, 416, 2409, 2413]}}, "density_of_states": {"bin_width_cm-1": 200, "percent_of_modes": [49, 38, 7, 0, 0, 0, 0, 0, 0, 0, 0, 0, 7]}, "mean_frequency_cm-1": 360, "mean_frequency_by_element_cm-1": {"Co": 206, "N": 495, "F": 303}, "debye_temperature_of_the_mean_frequency_K": 691, "widest_gap_cm-1": 1953, "branch_groups": [{"branches": 28, "range_cm-1": [0, 455], "kinetic_energy_percent": {"F": 43, "N": 36, "Co": 21}}, {"branches": 2, "range_cm-1": [2408, 2413], "kinetic_energy_percent": {"N": 100}}], "zero_point_energy_meV_per_atom": 67.0, "vibrational_free_energy_meV_per_atom": {"50 K": 66, "100 K": 63, "200 K": 47, "298 K": 22, "600 K": -94, "1000 K": -302}, "vibrational_entropy_J_per_K_mol_atoms": {"50 K": 3.4, "100 K": 9.7, "200 K": 20.6, "298 K": 28.5, "600 K": 43.9, "1000 K": 55.7}, "isochoric_heat_capacity_J_per_K_mol_atoms": {"50 K": 6.1, "100 K": 12.3, "200 K": 18.6, "298 K": 20.9, "600 K": 22.8, "1000 K": 23.7}, "isochoric_specific_heat_at_298_K_J_per_g_K": 0.835, "mean_on_site_force_constant_N_per_m": {"Co": 199, "N": 808, "F": 113}, "rms_displacement_along_one_axis_at_298_K_Å": null, "rms_displacement_along_one_axis_at_0_K_Å": null, "rms_displacement_by_axis_at_298_K_Å": null}, "ground_state": {"method": "r²SCAN+rVV10", "program": "dft", "energy_above_hull_meV_per_atom": 69, "magnetic_order": "antiferromagnetic"}, "notes_on_the_results": {"notes": ["No mode is imaginary at the wavevectors that were calculated. Between them the interpolation dips to 7i cm⁻¹ in a few modes, which is probably its own error. Calculated directly at q = (1/16, 1/16, 0), where it gave 7i, the lowest mode is 11 cm⁻¹.", "The mode of 2 cm⁻¹ at q = (0, 0, 1/2) is within the calculation's noise of zero, and so might be imaginary.", "At Γ the optical modes are at 50, 68, 68, 90, 99, 101, 102, 103, 110, 129, 171, 181, 228, 234, 268, 298, 300, 332, 341, 344, 346, 366, 378, 387, 417, 2409 and 2413 cm⁻¹. That is without the field of a longitudinal wave, which raises no mode above the highest.", "On the zone's boundary, where a wave doubles the cell, the lowest mode at each point is 2 cm⁻¹ at q = (0, 0, 1/2), 43 cm⁻¹ at q = (1/4, 1/4, 0), 44 cm⁻¹ at q = (1/4, 0, 0), 50 cm⁻¹ at q = (1/2, 0, 0), 53 cm⁻¹ at q = (0, 1/4, 1/2), 64 cm⁻¹ at q = (1/4, 1/4, 1/2) and 64 cm⁻¹ at q = (1/2, 0, 1/2). The softest has 55% of its kinetic energy on Co and 35% on F, and moves the atoms mostly perpendicular to c.", "The displacements are unsettled and may be far off, and the sums at 50 to 200 K are less sure than the rest, since they rest on the longest waves, which the interpolation makes too soft.", "The forces are those of its calculated antiferromagnetic order at 0 K.", "The dispersion's lines are in the reciprocal axes of the conventional cell, and run from Γ up to the wave that doubles the cell in which modes are counted, so each point also has the modes that are folded onto it. A point with * is interpolated, which is least sure for the lowest branches, and can make a real mode imaginary. At ζ = 0 the longitudinal modes have their shift for that direction. The moments make some equivalent directions unlike. Each line is only one of those, and its indices don't say which. Here the interpolation may well make the lowest modes too soft.", "The remaining notes are on the crystal's structure and ground state.", "The crystal's relaxation began in space group C2/m with 5 atoms in the primitive cell, and ended within 0.03 Å of the higher symmetry of space group P-3m1."]}, "run_times": {"this_property": ["r²SCAN+rVV10 single point, 112 runs (spin-polarised): from 15 s (20 atoms, 96 k-points) to 5.1 min (160 atoms, 12 k-points) on 16 vCPUs (AMD EPYC), summing to 2.5 h.", "PBEsol+U single point, 4 runs (20 atoms, spin-polarised): from 9 s (18 k-points, light settings) to 16 s (36 k-points) on 4 vCPUs (AMD EPYC), summing to 51 s.", "PBEsol+U search for the lowest filling of the orbitals, 2 runs (20 atoms, spin-polarised, light settings): 10 s (12 k-points) and 37 s (18 k-points) on 4 vCPUs (AMD EPYC).", "PBEsol+U relaxation, 3 runs (20 atoms, spin-polarised): from 10 s (36 k-points, 2 steps) to 23 s (36 k-points, 10 steps) on 16 vCPUs (AMD EPYC), summing to 55 s.", "PBEsol+U single point with band energies, 2 runs (20 atoms, 144 k-points, spin-polarised): 19 s (bands at 22 k-points) and 27 s (bands at 101 k-points) on 16 vCPUs (AMD EPYC).", "PBEsol+U DFPT permittivity and Born charges with their ground state (20 atoms, 36 k-points, further k-points of its own for the field's response, spin-polarised): 1.8 min on 16 vCPUs (AMD EPYC).", "phonopy, phonon spectrum and thermal properties from given force constants (10 atoms): 4 s on 4 vCPUs (AMD EPYC).", "phonopy, phonon density of states from given force constants (10 atoms): 3 s on 4 vCPUs (AMD EPYC).", "phonopy, phonon dispersion from given force constants (10 atoms): 2 s on 4 vCPUs (AMD EPYC).", "Together these used 42 vCPU-hours."]}}